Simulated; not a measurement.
{"formula": "Ba3Sn4Bi4", "space_group": "Immm", "property": "plasma frequency and Fermi velocity", "method": {"name": "r²SCAN+rVV10", "program": "The DFT code and BoltzTraP2 26.3.1", "known_error": "In our tests on 28 metals, its plasma frequencies missed the measured ones by 13% in the median and were mostly too high, most of all in the magnets Fe and FeSn, at 1.7 and 2.6 times the measured."}, "notes": ["BoltzTraP2 interpolated the bands from 249 irreducible k-points. The sums over the Fermi surface are at 300 K, without spin–orbit coupling. The plasma frequency is Drude's, unscreened. All electrons are taken to have one mean free path λ, which isn't calculated. Correlations that make electrons heavier are left out."], "structure": {"cell": {"a": 5.15, "b": 8.695, "c": 17.829}, "sites": [["Ba", "2a", 0, 0, 0], ["Ba", "4j", 0.5, 0, 0.364], ["Sn", "8l", 0, 0.3285, 0.3459], ["Bi", "4h", 0, 0.196, 0.5], ["Bi", "4i", 0, 0, 0.2063]], "relaxed_in": "r²SCAN+rVV10", "starting_structure": "a calculated one from the Alexandria database"}, "values": {"plasma_frequency_eV": 2.92, "rms_fermi_velocity_1e5_m_per_s": 5.68, "resistivity_times_mean_free_path_1e-16_ohm_m2": 35.0, "lowest_plasma_frequency_eV": 2.27, "highest_plasma_frequency_eV": 3.85, "resistivity_times_mean_free_path_along_best_axis_1e-16_ohm_m2": 21.9, "resistivity_times_mean_free_path_along_worst_axis_1e-16_ohm_m2": 50.9}, "ground_state": {"method": "r²SCAN+rVV10", "program": "dft", "energy_above_hull_meV_per_atom": 81, "magnetic_order": "none"}, "notes_on_the_results": {"notes": ["The plasma frequency is 3.85 eV along a, 2.39 along b and 2.27 along c, with a root mean square of 2.92. On their own k-mesh, these sums have 0.37 states per eV and atom at the Fermi level.", "The resistivity times λ is 21.9 × 10⁻¹⁶ Ω m² along a, 49.0 along b and 50.9 along c, with a harmonic mean of 35.0."]}, "run_times": {"this_property": ["r²SCAN+rVV10 single point with band energies, 5 runs (11 atoms, 135 k-points): from 12 s (bands at 42 k-points) to 31 s (bands at 320 k-points) on 16 vCPUs (AMD EPYC), summing to 1.8 min.", "BoltzTraP2, band interpolation and Boltzmann transport, 3 runs (11 atoms, 4 bands): from 2 s (42 irreducible k-points) to 3 s (249 irreducible k-points) on 4 vCPUs (Intel Xeon), summing to 8 s.", "Together these used 30 vCPU-minutes."]}}